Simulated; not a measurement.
{"formula": "HfPd6Zn5", "space_group": "Cmmm", "property": "electric field gradients and quadrupole couplings", "method": {"name": "r²SCAN", "program": "our DFT code", "known_error": "In our tests on 74 crystals, 83 quadrupole couplings of various elements lay typically 10% from the measured ones, and within 25% four times in five, though small ones can be far off."}, "notes": ["The gradients are for atoms at rest. Vzz is the tensor's principal value of largest size. A coupling is the size of eQVzz/h, for the isotope's tabulated quadrupole moment Q (Stone, IAEA, INDC(NDS)-0833, 2021). A site's number counts its element's sites in the structure's order.", "Spin–orbit coupling is left out, which can move the gradients at and beside Hf. In our tests it moved some heavy elements' by next to nothing, and Bi's in Bi₂Se₃ by over half."], "caution": "Some of these results are doubtful; see the notes after them.", "values": {"sites": {"Hf": {"Vzz_1e21_V_per_m2": -10.0, "asymmetry": 0.64, "isotope": "177Hf", "quadrupole_coupling_size_MHz": 818, "highest_NQR_line_MHz": 168}, "Pd1": {"Vzz_1e21_V_per_m2": -4.26, "asymmetry": 0.7, "isotope": "105Pd", "quadrupole_coupling_size_MHz": 68.0, "highest_NQR_line_MHz": 18.9}, "Pd2": {"Vzz_1e21_V_per_m2": 5.99, "asymmetry": 0.05, "isotope": "105Pd", "quadrupole_coupling_size_MHz": 95.6, "highest_NQR_line_MHz": 28.7}, "Zn1": {"Vzz_1e21_V_per_m2": -2.71, "asymmetry": 0.1, "Vzz_axis": "along c", "isotope": "67Zn", "quadrupole_coupling_size_MHz": 7.99, "highest_NQR_line_MHz": 2.39}, "Zn2": {"Vzz_1e21_V_per_m2": -2.29, "asymmetry": 0.36, "Vzz_axis": "along c", "isotope": "67Zn", "quadrupole_coupling_size_MHz": 6.76, "highest_NQR_line_MHz": 1.98}, "Zn3": {"Vzz_1e21_V_per_m2": -1.62, "asymmetry": 0.27, "Vzz_axis": "along c", "isotope": "67Zn", "quadrupole_coupling_size_MHz": 4.77, "highest_NQR_line_MHz": 1.41}}}, "structure": {"cell": {"a": 4.076, "b": 12.155, "c": 7.075}, "sites": [["Hf", "2a", 0, 0, 0], ["Pd", "4l", 0, 0.5, 0.2552], ["Pd", "8n", 0, 0.1686, 0.257], ["Zn", "2d", 0, 0, 0.5], ["Zn", "4i", 0, 0.3275, 0], ["Zn", "4j", 0, 0.337, 0.5]], "relaxed_in": "r²SCAN", "starting_structure": "a calculated one from the Alexandria database"}, "ground_state": {"method": "r²SCAN", "program": "our DFT code", "energy_above_hull_meV_per_atom": 16, "magnetic_order": "none"}, "notes_on_the_results": {"notes": ["The gradient at Pd1 and Pd2 is what is left of large parts that cancel. In our repeats of gradients over 0.3 × 10²¹ V/m² that passed our other checks, our DFT code's and VASP's sizes differed by over a quarter at 3 of 36 sites of Pd and 12 of 55 of Pt.", "At Hf, Pd1 and Pd2, a coarser mesh of k-points may change the gradient by up to a quarter, or by 0.04 × 10²¹ V/m² where it is small."]}, "run_times": {"this_property": ["Our DFT code, r²SCAN single point with electric field gradients (12 atoms, 1,120 k-points): 28 s on 16 vCPUs (AMD EPYC).", "Our DFT code, r²SCAN single point with electric field gradients (12 atoms, 480 k-points): 52 s on 4 vCPUs (AMD EPYC).", "Together these used 11 vCPU-minutes."]}}